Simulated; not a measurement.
{"formula": "C16H13Cl2P", "space_group": "P-1", "property": "spin–orbit splittings at the band edges", "method": {"name": "r²SCAN with spin–orbit coupling", "program": "dft", "known_error": "In our tests on 11 semiconductors with no atom heavier than tellurium, r²SCAN's split-off energies were typically 5% under the measured ones (in Carrier and Wei, arXiv:cond-mat/0403409), while its gaps are usually too narrow, and its spin splittings have had only one test against measurement (Sakano et al., arXiv:1205.3005)."}, "notes": ["The bands, and so the gap, were made self-consistent with spin–orbit coupling, with no atom moved.", "The crystal has an inversion, which with time reversal keeps every level twofold, so no band's spins are split.", "Coordinates of k are in the reciprocal axes of the conventional cell.", "The remaining notes are on the crystal's structure and ground state.", "In a crystal of molecules, the gap in r²SCAN+rVV10 was typically 35 to 45% narrower than by G₀W₀ in our tests."], "structure": {"cell": {"a": 7.333, "b": 8.148, "c": 11.912, "alpha": 83.66, "beta": 84.9, "gamma": 85.86}, "sites": [["C", "2i", -0.0212, 0.3826, 0.1907], ["C", "2i", -0.0015, 0.0416, 0.1851], ["C", "2i", 0.0829, 0.8899, 0.7179], ["C", "2i", 0.0928, 0.7175, 0.7165], ["C", "2i", 0.0601, 0.3134, 0.0952], ["C", "2i", 0.0694, 0.1427, 0.0926], ["C", "2i", 0.1533, -0.0043, 0.6246], ["C", "2i", 0.2109, 0.0924, 0.547], ["C", "2i", 0.2514, 0.3771, 0.4657], ["C", "2i", 0.2768, 0.2065, 0.4575], ["C", "2i", 0.2803, 0.6723, 0.3978], ["C", "2i", 0.3157, 0.4928, 0.3794], ["C", "2i", 0.3652, 0.1517, 0.3581], ["C", "2i", 0.4082, 0.4349, 0.2806], ["C", "2i", 0.4288, 0.263, 0.2691], ["C", "2i", 0.4878, 0.804, 0.8377], ["H", "2i", -0.0272, 0.5154, 0.1931], ["H", "2i", 0.0049, 0.9086, 0.1841], ["H", "2i", 0.1574, 0.664, 0.6425], ["H", "2i", 0.118, 0.3925, 0.0235], ["H", "2i", 0.1338, 0.088, 0.0188], ["H", "2i", 0.1795, 0.4194, 0.5419], ["H", "2i", 0.1522, 0.69, 0.4504], ["H", "2i", 0.27, 0.7528, 0.3193], ["H", "2i", 0.3466, 0.7709, 0.8591], ["H", "2i", 0.3824, 0.0203, 0.35], ["H", "2i", 0.3901, 0.7144, 0.442], ["H", "2i", 0.435, 0.2436, 0.0901], ["H", "2i", 0.4893, 0.9385, 0.829], ["P", "2i", 0.4894, 0.4403, 0.8417], ["Cl", "2i", 0.284, 0.7093, 0.105], ["Cl", "2i", 0.3535, 0.2707, 0.7659]], "relaxed_in": "r²SCAN+rVV10", "starting_structure": "a measured one from the Crystallography Open Database"}, "values": {"r²SCAN_gap_without_the_coupling_eV": 2.19, "r²SCAN_gap_with_the_coupling_eV": 2.19, "valence_top_at": "zone-boundary point k = (0.5, 0.5, 0.5)", "conduction_bottom_at": "zone-boundary point k = (0.5, 0.5, 0.5)", "valence_spin_splitting_meV": 0, "valence_spin_splitting_coefficient_α_eV_Å": 0, "conduction_spin_splitting_meV": 0, "conduction_spin_splitting_coefficient_α_eV_Å": 0}, "ground_state": {"method": "r²SCAN+rVV10", "program": "dft", "energy_above_hull_meV_per_atom": 199, "magnetic_order": "none"}, "notes_on_the_results": {"notes": ["Without the coupling, neither edge is a threefold level that lies clear of the other bands, so no split-off energy is given.", "The remaining notes are on the crystal's structure and ground state.", "Its volume ends 8% smaller than in the measured structure from which it began. The calculation leaves out thermal and zero-point expansion."]}, "run_times": {"this_property": ["r²SCAN single point, 2 runs (64 atoms): 14 s (64 k-points) and 17 s (18 k-points) on 16 vCPUs.", "r²SCAN single point with band energies, 3 runs (64 atoms, 18 k-points): from 17 s (bands at 15 k-points) to 33 s (bands at 85 k-points) on 16 vCPUs (Intel Xeon), summing to 71 s.", "r²SCAN+SOC single point with band energies (64 atoms, 18 k-points, with a search for the band edges over many further k-points): 31 s on 16 vCPUs (Intel Xeon).", "Together these used 35 vCPU-minutes."]}}